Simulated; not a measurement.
{"formula": "ScIr2Al", "space_group": "P4/mmm", "property": "Bader charges", "method": {"name": "r²SCAN, with Bader's analysis of the density", "program": "our DFT code", "known_error": "In our tests on over 100 crystals, our DFT code's and VASP's mean charges of an element differed by 0.01 e in the median, and by about 0.3 e at most, in perchlorates, where our DFT code's match a calculation with all the electrons."}, "notes": ["A Bader charge is not an oxidation state: in a salt it's usually smaller, and in an alloy it also counts how the atoms share the space.", "Our own script averages the atoms' charges, and gives any maximum of the density on a bond between two like atoms of a non-metal or metalloid to those atoms.", "Electrons between the atoms, as in an electride, count as an atom's unless the density has a maximum there.", "The values leave out spin–orbit coupling."], "values": {"mean_charges_e": {"Sc": 1.62, "Ir": -1.9, "Al": 2.19}, "mean_basin_volumes_Å3": {"Sc": 9.1, "Ir": 23.0, "Al": 4.7}}, "structure": {"cell": {"a": 3.109, "c": 6.19}, "sites": [["Sc", "1a", 0, 0, 0], ["Ir", "2h", 0.5, 0.5, 0.2663], ["Al", "1b", 0, 0, 0.5]], "relaxed_in": "r²SCAN", "starting_structure": "a calculated one from the Open Quantum Materials Database"}, "ground_state": {"method": "r²SCAN", "program": "our DFT code", "energy_above_hull_meV_per_atom": 28, "magnetic_order": "none"}, "notes_on_the_results": {"notes": ["The remaining notes are on the crystal's structure and ground state.", "The crystal lies 28 meV per atom above another structure of this formula, one from the Materials Project in space group Fm-3m."]}, "run_times": {"this_property": ["Our DFT code, r²SCAN single point with Bader charges (4 atoms, 3,388 k-points): 9 s on 4 vCPUs (AMD EPYC)."]}}